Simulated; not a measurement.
{"material": "amorphous SiO₂/largely crystalline HfO₂ with an oxide layer of 75% Ga and 25% C", "family": "dipole layers between amorphous silica and largely crystalline hafnia", "design": {"dopant": "C", "codopant": "Ga", "share": 75}, "added_cations_1e14_per_cm2": {"C": 1.81, "Ga": 5.44}, "method": "Learned potentials made this structure. NEP89 quenched the two films, and PET-MAD relaxed them, and then, with every mass set to 25 u, melted the middle of the stack at 5000 K, held it at 3200 K for 4.5 ps, cooled it to 1400 K in 9 ps and then to 100 K, and relaxed it. r²SCAN at 500 eV (PAW, Γ point, dipole correction) then relaxed it for up to 12 steps, towards 0.12 eV/Å. Atoms tagged 0 stayed where the potentials put them, and those tagged 2 moved as one body. The undoped stacks' and crystalline oxides' values were calculated beforehand in the DFT code, with the same PAW files. A threshold shift is the vacuum step of a blank, which is the same stack with a layer of HfO₂, less this stack's. In trials with C alone, no chain of bonds joined the silica to the hafnia in 12 of 16 cells. The shift of such a cell is that of two separate faces with the oxide between them, and not of a bonded gate stack. About half of the carbon was free CO₂.", "check_against_measurements": "This method missed its check: for six elements, differences between mean shifts were 0.32 V off, where 0.25 was allowed and predicting no change gives 0.44. That supports a large change's direction, and not its size. The other quantities are unchecked. No measured shift was compared for C. No measured shift was compared for Ga.", "limits": "There is no silicon channel, gate metal or fixed charge, and the layer was put at the interface by hand. The potentials have no explicit long-range electrostatics. PET-MAD's energies favour large dipoles more than r²SCAN's do, so it probably exaggerates differences between layers. The slab's free faces can set its gap. The melt's height is fixed by an assumed volume for each oxide, which the added thickness mostly repeats.", "note": "This is one small glass. Its step scatters from glass to glass by 0.6 to 1.2 V, depending on the layer, so only the mean of many is a prediction. A state's shares are as the DFT code divides it among the atoms, and another division would give other shares.", "zero_of_the_shifts": "The blank only adds HfO₂ to HfO₂, which should shift nothing, yet its vacuum step lies 0.26 ± 0.05 V from that of the stack with no layer, for an unknown cause. So the zero of these shifts is unsure by about that much, and those from the blank were mostly more negative than the measured ones.", "threshold_shift_of_all_cells_V": {"mean": 0.051, "standard_error": 0.082, "cells": 126, "mean_from_the_stack_with_no_layer": 0.314}, "r2SCAN": {"vacuum_step_hafnia_less_silica_eV": -2.241, "slab_gap_eV": 3.396, "highest_filled_state_shares": {"O": 0.96, "Si": 0.04, "Hf": 0.0, "C": 0.0, "Ga": 0.0}, "lowest_empty_state_shares": {"O": 0.37, "Si": 0.0, "Hf": 0.57, "C": 0.04, "Ga": 0.01}, "threshold_shift_V": 1.445, "largest_force_left_eV_per_angstrom": 0.107, "dopants": {"C": {"effective_coordination_number": 2.96, "oxygen_bond_angstrom": 1.282, "share_of_its_oxygens_on_Si": 0.0, "share_of_its_oxygens_on_Hf": 0.83}, "Ga": {"effective_coordination_number": 3.96, "oxygen_bond_angstrom": 1.855, "share_of_its_oxygens_on_Si": 0.39, "share_of_its_oxygens_on_Hf": 0.56}}, "Si_O_Si_bridges": 42, "oxygens_on_one_Si": 12, "O_O_bonds": 0}, "structure_from_the_learned_potentials": {"cell_angstrom": [10.5, 10.5, 29.0], "elements": "O Si O O Si O O O Si O O O Si Si O O Si O O Si Si Si O O O O O O O Si Si O O Si O Si Si O Si O O O O O O O Si O O Si O Si O Si O Si O O O Si O O O Si O O Si Si O O O O O O Hf O O Hf O Hf O Hf O O Hf O O O O O O Hf O O Hf Hf O O Hf O Hf O O O O O O Hf Hf Hf O Hf O Hf Hf O Hf O O O O Hf O O O Hf Hf O O Hf O O O Hf O O Hf O O O Hf O O O O O O O O C Ga O Ga O O Ga Ga O Ga Ga O C O O O", "tags": "111010011110011110000000011011011100110100001000111110100110100100001011222122221211212122112121111122112111112221121122112212211222121112221221111111111111111111111", "positions_angstrom": [[0.68, 7.519, 11.318], [0.264, 9.059, 11.49], [6.006, 6.22, 9.201], [5.727, 4.44, 7.341], [3.93, 6.834, 13.178], [9.86, 3.636, 5.941], [4.069, 10.345, 7.68], [7.234, 8.118, 10.474], [1.998, 1.001, 10.929], [6.857, 3.719, 9.632], [4.514, 5.732, 14.226], [3.89, 1.062, 5.337], [5.192, 7.603, 6.125], [6.993, 0.775, 12.437], [1.388, 5.358, 10.179], [3.546, 5.368, 8.636], [2.157, 6.126, 8.988], [2.062, 2.992, 5.69], [9.553, 6.292, 6.099], [6.739, 4.906, 8.498], [4.602, 10.347, 6.134], [10.162, 10.208, 6.567], [0.714, 2.523, 7.877], [4.682, 3.587, 5.253], [3.867, 2.398, 7.596], [5.787, 7.656, 17.725], [2.464, 1.755, 12.284], [0.279, 1.008, 5.77], [8.746, 2.081, 8.956], [8.432, 8.629, 9.452], [3.622, 2.554, 5.976], [3.121, 7.422, 9.678], [6.386, 2.181, 12.962], [6.468, 8.327, 11.928], [6.201, 0.14, 6.302], [4.479, 6.776, 8.969], [1.275, 6.067, 11.624], [0.634, 1.64, 10.286], [4.22, 1.172, 8.622], [3.228, 1.079, 9.87], [7.399, 4.626, 5.365], [4.439, 8.884, 5.427], [8.222, 4.952, 7.812], [5.248, 6.187, 5.331], [5.814, 1.412, 9.088], [1.017, 6.368, 7.807], [5.783, 4.693, 5.748], [9.318, 7.638, 8.435], [0.206, 5.213, 12.47], [0.122, 4.624, 13.965], [3.184, 7.985, 14.117], [2.667, 8.021, 15.657], [1.58, 9.957, 11.184], [8.778, 4.847, 6.266], [6.106, 9.93, 12.084], [7.301, 9.563, 6.805], [8.658, 9.953, 6.026], [9.46, 3.489, 14.144], [2.737, 6.134, 12.332], [10.303, 7.266, 7.191], [7.597, 1.291, 11.017], [10.142, 0.188, 8.121], [4.367, 7.405, 7.496], [7.233, 2.108, 9.648], [7.586, 9.566, 8.407], [0.325, 8.695, 6.537], [10.347, 1.604, 8.888], [0.586, 2.57, 6.262], [3.35, 3.372, 16.045], [6.732, 8.081, 6.402], [9.52, 9.329, 10.448], [5.058, 7.482, 12.16], [8.782, 9.506, 21.732], [5.282, 6.784, 21.932], [1.783, 8.258, 23.318], [3.559, 0.207, 20.129], [3.524, 1.862, 23.741], [0.029, 0.421, 22.211], [5.276, 4.254, 21.735], [0.029, 5.67, 22.218], [6.354, 2.951, 18.874], [5.285, 8.257, 23.322], [3.844, 2.694, 19.586], [2.153, 1.008, 15.187], [7.03, 0.42, 22.219], [5.273, 9.505, 18.685], [7.028, 1.859, 23.746], [6.997, 0.425, 20.153], [0.032, 9.553, 23.685], [1.78, 6.783, 21.93], [4.334, 1.313, 17.56], [8.675, 6.505, 19.386], [1.779, 1.534, 21.926], [10.456, 0.006, 20.049], [8.776, 3.006, 23.322], [1.781, 6.12, 19.039], [3.073, 4.62, 18.255], [3.163, 6.722, 16.452], [4.319, 5.1, 16.117], [10.493, 5.912, 20.072], [1.777, 3.005, 23.319], [7.036, 9.553, 23.695], [8.704, 8.658, 15.566], [0.812, 3.151, 18.912], [3.532, 7.113, 23.741], [8.356, 5.722, 17.543], [2.112, 8.071, 19.048], [5.26, 1.163, 19.361], [1.817, 9.903, 19.555], [2.852, 2.389, 14.109], [0.029, 1.858, 23.742], [3.53, 5.67, 22.216], [8.781, 6.784, 21.931], [9.87, 7.085, 16.43], [2.648, 2.596, 17.823], [8.779, 1.536, 21.929], [7.288, 3.913, 17.35], [9.432, 8.094, 18.436], [3.534, 9.556, 23.693], [0.034, 7.111, 23.746], [0.395, 2.926, 16.792], [8.622, 9.789, 19.504], [5.288, 9.504, 21.736], [5.28, 1.532, 21.932], [6.69, 5.807, 20.029], [8.783, 8.257, 23.319], [7.03, 5.669, 22.22], [9.18, 3.251, 18.198], [6.177, 3.979, 15.647], [3.53, 0.42, 22.216], [7.02, 4.302, 23.696], [1.786, 9.505, 21.732], [4.757, 1.423, 14.759], [5.276, 3.008, 23.321], [7.415, 8.138, 19.965], [1.666, 0.584, 17.893], [5.516, 7.675, 19.94], [8.771, 4.256, 21.738], [7.034, 7.11, 23.747], [1.777, 4.254, 21.736], [4.891, 4.417, 19.475], [0.022, 4.302, 23.692], [3.525, 4.305, 23.693], [3.178, 9.407, 16.347], [8.096, 0.042, 17.828], [10.203, 5.875, 14.939], [5.602, 5.099, 17.72], [0.68, 6.088, 17.492], [1.527, 3.853, 14.236], [10.419, 3.121, 18.01], [8.702, 8.993, 13.707], [3.904, 6.184, 20.05], [1.215, 10.327, 16.211], [7.92, 0.23, 13.734], [10.055, 0.526, 15.672], [8.317, 10.432, 16.073], [6.377, 2.409, 14.72], [10.312, 9.306, 13.009], [9.661, 2.286, 15.424], [4.333, 0.262, 16.055], [1.034, 8.41, 15.9], [5.648, 8.905, 17.574], [7.805, 2.008, 15.952], [7.498, 7.841, 13.058], [5.831, 9.544, 16.485]]}, "structure_after_r2SCAN": {"cell_angstrom": [10.5, 10.5, 29.0], "elements": "O Si O O Si O O O Si O O O Si Si O O Si O O Si Si Si O O O O O O O Si Si O O Si O Si Si O Si O O O O O O O Si O O Si O Si O Si O Si O O O Si O O O Si O O Si Si O O O O O O Hf O O Hf O Hf O Hf O O Hf O O O O O O Hf O O Hf Hf O O Hf O Hf O O O O O O Hf Hf Hf O Hf O Hf Hf O Hf O O O O Hf O O O Hf Hf O O Hf O O O Hf O O Hf O O O Hf O O O O O O O O C Ga O Ga O O Ga Ga O Ga Ga O C O O O", "tags": "111010011110011110000000011011011100110100001000111110100110100100001011222122221211212122112121111122112111112221121122112212211222121112221221111111111111111111111", "positions_angstrom": [[0.723, 7.629, 11.065], [0.256, 9.115, 11.429], [6.004, 6.22, 9.223], [5.727, 4.44, 7.341], [3.814, 7.01, 13.015], [9.86, 3.636, 5.941], [4.069, 10.345, 7.68], [7.25, 8.167, 10.475], [1.991, 1.087, 10.936], [6.854, 3.714, 9.628], [4.449, 5.971, 14.085], [3.89, 1.062, 5.337], [5.192, 7.603, 6.125], [7.006, 0.852, 12.423], [1.371, 5.337, 10.136], [3.556, 5.357, 8.624], [2.166, 6.114, 8.961], [2.062, 2.992, 5.69], [9.553, 6.292, 6.099], [6.739, 4.906, 8.498], [4.602, 10.347, 6.134], [10.162, 10.208, 6.567], [0.714, 2.523, 7.877], [4.682, 3.587, 5.253], [3.867, 2.398, 7.596], [5.765, 7.936, 17.578], [2.425, 1.927, 12.25], [0.279, 1.008, 5.77], [8.744, 2.079, 8.933], [8.448, 8.65, 9.432], [3.622, 2.554, 5.976], [3.116, 7.411, 9.666], [6.49, 2.299, 12.899], [6.405, 8.408, 11.866], [6.201, 0.14, 6.302], [4.479, 6.776, 8.969], [1.204, 6.169, 11.499], [0.615, 1.678, 10.29], [4.22, 1.172, 8.622], [3.222, 1.095, 9.88], [7.399, 4.626, 5.365], [4.439, 8.884, 5.427], [8.222, 4.952, 7.812], [5.248, 6.187, 5.331], [5.811, 1.403, 9.104], [1.017, 6.368, 7.807], [5.783, 4.693, 5.748], [9.318, 7.638, 8.435], [0.022, 5.497, 12.358], [0.005, 4.88, 13.843], [3.018, 8.176, 13.882], [2.571, 8.324, 15.434], [1.56, 10.066, 11.283], [8.778, 4.847, 6.266], [6.101, 10.022, 12.076], [7.301, 9.563, 6.805], [8.658, 9.953, 6.026], [9.444, 3.661, 14.01], [2.651, 6.209, 12.233], [10.303, 7.266, 7.191], [7.636, 1.294, 10.999], [10.142, 0.188, 8.121], [4.367, 7.405, 7.496], [7.24, 2.109, 9.626], [7.586, 9.566, 8.407], [0.325, 8.695, 6.537], [10.347, 1.604, 8.888], [0.586, 2.57, 6.262], [3.313, 3.769, 15.883], [6.732, 8.081, 6.402], [9.507, 9.415, 10.414], [4.95, 7.638, 12.004], [8.67, 9.851, 21.56], [5.17, 7.128, 21.759], [1.671, 8.602, 23.145], [3.45, 0.521, 19.962], [3.412, 2.207, 23.568], [-0.083, 0.766, 22.038], [5.163, 4.599, 21.562], [-0.083, 6.015, 22.046], [6.263, 3.23, 18.713], [5.172, 8.602, 23.149], [3.747, 2.988, 19.366], [1.959, 1.593, 15.225], [6.918, 0.764, 22.046], [5.116, 9.787, 18.465], [6.916, 2.204, 23.574], [6.885, 0.749, 19.967], [-0.08, 9.898, 23.512], [1.668, 7.128, 21.757], [4.251, 1.612, 17.345], [8.569, 6.831, 19.28], [1.667, 1.878, 21.753], [10.324, 0.338, 19.865], [8.664, 3.351, 23.15], [1.721, 6.415, 18.936], [3.028, 4.944, 18.078], [3.211, 7.152, 16.312], [4.297, 5.47, 16.008], [10.397, 6.241, 19.919], [1.664, 3.35, 23.146], [6.923, 9.898, 23.522], [8.643, 8.781, 15.48], [0.78, 3.479, 18.802], [3.42, 7.458, 23.568], [8.344, 5.984, 17.451], [2.004, 8.384, 18.915], [5.14, 1.457, 19.152], [1.697, 10.219, 19.401], [2.775, 2.771, 13.999], [-0.084, 2.203, 23.57], [3.418, 6.015, 22.044], [8.669, 7.129, 21.758], [9.815, 7.294, 16.345], [2.553, 2.901, 17.562], [8.667, 1.881, 21.756], [7.244, 4.176, 17.214], [9.343, 8.386, 18.329], [3.422, 9.9, 23.52], [-0.079, 7.456, 23.573], [0.32, 3.255, 16.694], [8.493, 10.122, 19.283], [5.175, 9.849, 21.564], [5.168, 1.877, 21.76], [6.589, 6.142, 19.888], [8.671, 8.602, 23.146], [6.917, 6.014, 22.047], [9.124, 3.523, 18.134], [6.125, 4.331, 15.502], [3.417, 0.764, 22.043], [6.908, 4.646, 23.523], [1.674, 9.849, 21.559], [4.678, 1.81, 14.595], [5.164, 3.352, 23.148], [7.289, 8.49, 19.826], [1.602, 0.872, 17.75], [5.414, 8.007, 19.775], [8.658, 4.601, 21.565], [6.922, 7.454, 23.574], [1.664, 4.599, 21.563], [4.801, 4.713, 19.301], [-0.09, 4.646, 23.519], [3.413, 4.649, 23.52], [3.031, 9.827, 15.909], [7.895, 0.228, 17.557], [10.039, 6.09, 14.84], [5.586, 5.398, 17.596], [0.717, 6.357, 17.343], [1.48, 4.254, 14.084], [10.362, 3.436, 17.926], [8.634, 8.942, 13.627], [3.8, 6.499, 19.893], [1.173, 10.632, 16.048], [7.879, 0.256, 13.77], [9.971, 0.767, 15.593], [8.25, 10.587, 15.805], [6.34, 2.772, 14.592], [10.254, 9.202, 12.955], [9.608, 2.541, 15.369], [4.337, 0.574, 15.847], [0.961, 8.662, 15.777], [5.538, 9.162, 17.382], [7.75, 2.416, 15.873], [7.338, 7.87, 13.059], [5.677, 9.751, 16.258]]}, "run_times": ["melt and quench of 2 cells with the learned potential PET-MAD, 64 runs (165 atoms): 2,053 to 5,381 s each on 4 vCPUs (AMD EPYC, Intel Xeon).", "r²SCAN relaxation, 126 runs (165 atoms): 139 to 1,157 s each on 16 vCPUs (AMD EPYC, Intel Xeon).", "HSE06 single point, 4 runs (165 atoms): 400 to 751 s each on 16 vCPUs (AMD EPYC, Intel Xeon)."]}